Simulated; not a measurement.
{"formula": "CuGa4AlTe8", "space_group": "P-42m", "property": "piezoelectric response", "method": {"name": "r²SCAN+rVV10, from the Berry phases and stresses of strained cells, the Born charges and the vibrations at Γ, at 0 K, with the response to a field in r²SCAN", "program": "dft", "known_error": "In our tests of r²SCAN on three crystals like wurtzite, d₃₃ was 2 to 20% from the measured one, and a soft crystal's coefficients, or those whose electrons' and atoms' parts largely cancel, can be much further off."}, "notes": ["The coefficients are the independent ones of one domain, in Voigt's notation, with x along a and y in the plane of a and b. e is for a held strain, and d for a free crystal. Both change sign in the inverted crystal.", "The remaining notes are on the crystal's structure and ground state.", "The ground state's two gaps alone don't show whether spin–orbit coupling has inverted the bands.", "r²SCAN+rVV10 puts Cu's and Ag's filled d levels too high, so such a compound's gap is typically 0.6 to 1.1 eV too narrow, and can close.", "With spin–orbit coupling a gap in r²SCAN+rVV10 is usually too narrow, unless the bands are inverted, so it needn't be nearer the real one than the gap without."], "caution": "Some of these results are doubtful; see the notes after them.", "structure": {"cell": {"a": 5.908, "c": 11.949}, "sites": [["Cu", "1a", 0, 0, 0], ["Ga", "4m", 0, 0.5, 0.2434], ["Al", "1b", 0.5, 0.5, 0.5], ["Te", "4n", 0.2321, 0.2321, 0.3837], ["Te", "4n", 0.261, 0.261, 0.887]], "relaxed_in": "r²SCAN+rVV10", "starting_structure": "a calculated one, made by putting other elements into a structure from the Materials Project or the Crystallography Open Database and relaxing it with the learned potential PET-OMat"}, "values": {"largest_longitudinal_e_C_per_m2": 0.05, "largest_longitudinal_d_pC_per_N": 0.7, "largest_shear_d_pC_per_N": 1.7, "size_of_hydrostatic_d_pC_per_N": 0.0, "largest_longitudinal_g_mV_m_per_N": 6.6, "largest_thickness_coupling_k2_percent": 0.0, "largest_shear_thickness_coupling_k2_percent": 0.1, "largest_clamped_film_e31f_C_per_m2": 0.06, "largest_harvesting_figure_GPa": 0.03, "e_C_per_m2": {"e14": -0.03, "e36": -0.06}, "d_pC_per_N": {"d14": -1.1, "d36": -1.7}, "elastic_constants_GPa": {"C11": 59.0, "C12": 32.8, "C13": 27.6, "C33": 57.9, "C44": 29.2, "C66": 34.8}}, "ground_state": {"method": "r²SCAN+rVV10", "program": "dft", "energy_above_hull_meV_per_atom": 8, "magnetic_order": "none"}, "notes_on_the_results": {"notes": ["The longitudinal e is largest in size along (x, y, z) = (0.58, 0.58, 0.58), at −0.05 C/m². Of that, +0.56 comes from the electrons with the atoms held, and −0.61 from the atoms' shifts.", "A plate's most nearly longitudinal thickness vibration has a coupling k² of under 0.1%, however the plate is cut. A shear thickness vibration's k² is up to 0.1%, with the normal along (x, y, z) = (0.69, 0.00, 0.73). Its motion is along (x, y, z) = (0.00, 1.00, 0.00), with an e of 0.05 C/m² in size and a stiffness at zero field of 31.9 GPa. The static permittivity along that normal is 12.7.", "In a film that its substrate holds in the plane, the transverse coefficient e₃₁,f, which is the charge on its faces for a stretch in the plane, is up to 0.06 C/m² in size, with the film's normal along c. With that normal, e₃₁,f is −0.06 C/m² for a stretch along (x, y, z) = (0.71, 0.71, 0.00), against +0.06 for one across that. Of the −0.06, +0.40 comes from the electrons with the atoms held, and −0.46 from the atoms' shifts, to which the vibration at 227 cm⁻¹ (76% Ga and 23% Te, by kinetic energy) gives −0.37. The harvesting figure e₃₁,f²/ε is under 0.1 GPa.", "In size, the largest longitudinal d is 0.7 pC/N, along (x, y, z) = (0.58, 0.58, 0.58). The largest voltage coefficient g of a plate with electrodes on its faces, which is d over the free crystal's permittivity, both along its normal, is 6.6 mV m/N, along (x, y, z) = (0.58, 0.58, 0.58). The largest shear coefficient of any cut is 1.7 pC/N in size, with the field along c, and the shear in the plane normal to the field. The crystal isn't polar, so an equal pressure on all sides gives no polarisation.", "No total e here reaches 0.1 C/m², and two programs' values can differ by 0.02 C/m², so e and the figures that follow from it are rough.", "Spin–orbit coupling may invert the bands, and these values, which leave it out, could then be far off."]}, "run_times": {"this_property": ["r²SCAN+rVV10 finite-difference Γ-point phonons with their ground state (14 atoms, 100 k-points): 2.5 min on 16 vCPUs (AMD EPYC).", "r²SCAN DFPT permittivity and Born charges with their ground state (14 atoms, 100 k-points, further k-points of its own for the field's response): 85 s on 16 vCPUs (AMD EPYC).", "r²SCAN+rVV10 single point with Berry-phase polarisation, 5 runs (14 atoms, 256 k-points): 19 to 35 s each on 16 vCPUs (AMD EPYC), summing to 2.5 min.", "Together these used 1.7 vCPU-hours."]}}